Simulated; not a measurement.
{"formula": "C7H11N3O", "space_group": "P2_1/m", "property": "band gap", "method": {"name": "HSE06, without phonons or spin–orbit coupling, but for the values that name the coupling", "program": "dft", "known_error": "In our tests on crystals of molecules or rare-gas atoms, HSE06's gap was 2 to 4.6 eV narrower than our G₀W₀'s and 3.8 narrower than one measured band gap, though 0.3 above one edge of absorption."}, "notes": ["HSE06's band edges were sought on its k-mesh, at points where the ground state's bands lie at or near their edges, and where its own levels pointed to a narrower gap. So a place that symmetry doesn't fix is usually taken from those bands, and is only rough.", "Coordinates of k are in the reciprocal axes of the conventional cell."], "structure": {"cell": {"a": 7.537, "b": 6.16, "c": 8.507, "beta": 106.72}, "sites": [["C", "2e", 0.0014, 0.25, 0.1328], ["C", "2e", 0.1865, 0.25, 0.5744], ["C", "2e", 0.28, 0.25, 0.0257], ["C", "2e", 0.276, 0.25, 0.3175], ["C", "2e", 0.4885, 0.25, 0.092], ["C", "2e", 0.6941, 0.25, 0.6499], ["C", "2e", 0.9743, 0.25, 0.2846], ["H", "2e", 0.0547, 0.25, 0.603], ["H", "2e", 0.4248, 0.25, 0.3765], ["H", "2e", 0.548, 0.25, -0.0106], ["H", "2e", 0.8516, 0.25, 0.3263], ["H", "2e", 0.9048, 0.25, 0.0108], ["H", "4f", 0.2306, 0.1064, 0.9505], ["H", "4f", 0.2656, 0.1041, 0.6219], ["H", "4f", 0.4636, 0.6063, 0.8327], ["O", "2e", 0.6912, 0.25, 0.792], ["N", "2e", 0.1469, 0.25, 0.3966], ["N", "2e", 0.1901, 0.25, 0.157], ["N", "2e", 0.6964, 0.25, 0.5106]], "relaxed_in": "r²SCAN+rVV10", "starting_structure": "a measured one from the Crystallography Open Database"}, "values": {"band_gap_eV": 5.43, "gap_type": "indirect", "valence_top_at": "zone-boundary point k = (0.5, 0, 0)", "conduction_bottom_at": "near k = (0, 0.27, 0)", "least_direct_gap_eV": 5.49, "least_direct_gap_at": "Γ", "band_gap_with_spin_orbit_eV": 5.43}, "ground_state": {"method": "r²SCAN+rVV10", "program": "dft", "energy_above_hull_meV_per_atom": 182, "band_gap_eV": 4.33, "magnetic_order": "none"}, "notes_on_the_results": {"notes": ["Spin–orbit coupling doesn't change the gap in r²SCAN on this structure, and so is taken not to change HSE06's.", "The remaining notes are on the crystal's structure and ground state.", "Its volume ends 5% smaller than in the measured structure from which it began. The calculation leaves out thermal and zero-point expansion."]}, "run_times": {"this_property": ["HSE06 single point with band energies (44 atoms, 18 k-points, bands at 8 k-points): 70 s on 16 vCPUs (Intel Xeon).", "r²SCAN single point (44 atoms, 24 k-points): 11 s on 4 vCPUs (AMD EPYC).", "r²SCAN single point (44 atoms, 100 k-points): 11 s on 16 vCPUs (AMD EPYC).", "r²SCAN single point with band energies, 3 runs (44 atoms, 24 k-points): from 7 s (bands at 30 k-points) to 15 s (bands at 85 k-points) on 16 vCPUs (AMD EPYC), summing to 29 s.", "r²SCAN+SOC single point with band energies (44 atoms, 24 k-points, with a search for the band edges over many further k-points): 13 s on 16 vCPUs (AMD EPYC).", "Together these used 34 vCPU-minutes.", "Of these, the runs added for a study of the band edges with spin–orbit coupling (methods run: r²SCAN, r²SCAN+SOC) used 15 vCPU-minutes.", "A calculation may also rest on runs that weren't added for it."]}}